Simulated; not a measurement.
{"material": "Sn on InAs(001)", "family": "semiconductors under one contact", "design": {"semiconductor": "InAs", "face": "(001)", "contact": "Sn"}, "name": "Sn on InAs(001)", "semiconductor": "InAs", "semiconductor_face": "(001)", "contact": "Sn", "contact_structure": "white tin", "contact_space_group": "I4_1/amd", "spin": "none, so any magnetic order is left out", "terminating_element": null, "segregated_element": null, "method": "Periodic cells of alternating semiconductor and contact, each with two interfaces and its own orientation of the contact, which takes the strain. The learned potential PET-MAD chose each cell's endings and arrangement. Our DFT code then relaxed all but the semiconductor's middle in r²SCAN (PAW, 480 eV). A barrier joins r²SCAN's Fermi level to the bulk's HSE06 band edges through the electrostatic potential in that middle, with spin–orbit coupling in the valence edge. It and the interface energy are means of the cell's two interfaces. The interface energy is against the bulk semiconductor and the strained contact, whose strain energy is the learned potential's, at the chemical potentials given, which are in the middle of any range that is left free, and against the pure element for any added atoms. That with no reservoir has each cell at the potentials that favour it least, of those that the two crystals allow. A relaxation has settled once its forces are under 0.12 eV/Å and the next step promises under 0.03 eV, or once they are under 0.35 eV/Å and two steps have gained under 0.03 eV.", "check_against_measurements": {"summary": "The calculated electron barriers were compared with 84 published values, for cleanly laid metals and a few silicides on 16 semiconductors, and their difference between two semiconductors under one contact was 0.42 eV off (root mean square), or 0.38 eV without two partly finished cases. Diamond, SiC, GaN and ZnO were then set aside, as their barriers had been 0.6 to 1.2 eV off in separate checks of changing the contact, and on the other eleven it was 0.30 eV off, against 0.58 eV for predicting none, with barriers that were 0.16 eV too low on average, and nearly 0.4 eV on ZnS, ZnTe and CdTe. The difference between two contacts on one III–V crystal was worse than predicting none, and so was that between two nitrides or other such compounds on Si or Ge. On Ge, counting a later comparison, six of the seven contacts that were calculated under 0.35 eV measure 0.49 to 0.60. The ordered alloys, InAs, GaSb, AlSb, AlP, BP, BAs, BeTe, CdSe, the polar faces of CdS, compound contacts on any of these but Si and Ge, hole barriers, interface energies and the effect of changing the face are unchecked.", "properties": {"electron barrier": {"bar": "missed, with an error in a change of 0.42 eV, against a bar of 0.40 and 1.50 for predicting no change, once two partly finished cases are counted", "least_change_taken_as_resolved": "0.45 eV"}}, "failed": {"a barrier's change between two contacts on one III–V crystal": "an error in a change of 0.22 eV, against a bar of 0.40 and 0.17 for predicting no change", "a barrier's change between two nitrides or other such compounds on Si or Ge": "an error in a change of 0.36 eV, against a bar of 0.40 and 0.26 for predicting no change"}}, "notes": ["with one cell, the barrier is that of the arrangement found, and another search could give a different one", "arsenic's chemical potential is against its layers as r²SCAN relaxed them, which lie much further apart than in grey arsenic", "every interface is clean and at 0 K; the search lets the outer 3 to 4 Å of each crystal mix, which for a reactive metal can take up most or all of the contact, as that may be only 11 Å thick", "the search is short and can miss the lowest arrangement, and the barriers have no image lowering or band bending", "the k-mesh is shifted to leave out the zone's centre, so states at a band's very edge aren't sampled; a negative barrier means that the Fermi level lies in the band, and its size is rough", "VASP supplied the band edges' small steps from the k-mesh to the true extrema, and the spin–orbit shift"], "caution": "Some of these results are doubtful; see the notes after them.", "electron_barrier_eV": -0.76, "hole_barrier_eV": 1.01, "hse06_band_gap_eV": 0.25, "interface_energy_J_per_m2": 0.18, "interface_energy_with_no_reservoir_J_per_m2": 0.34, "values_are": "means over the cells", "cells_without_a_result": 0, "barrier_standard_error_eV": 0.14, "barrier_standard_error_is": "from the 0.14 eV by which such a contact's cells usually scatter", "chemical_potentials_against_the_elements_eV": {"In": -0.39, "As": -0.39, "Sn": 0.0}, "cells": [{"contact_face": "(100)", "contact_strains_percent": [3.8, -4.1], "area_angstrom2": 37.3, "formula": "As18In16Sn20", "electron_barrier_eV": -0.76, "hole_barrier_eV": 1.01, "interface_energy_J_per_m2": 0.18, "k_mesh": [4, 4, 1], "largest_force_eV_per_angstrom": 0.104, "relaxation_settled": true, "thickest_mixed_layer_angstrom": 0.0, "contact_atoms": 20, "contact_atoms_over_3.6_angstrom_from_the_semiconductors": 16, "structure_from_the_learned_potential": {"lattice_angstrom": [[4.319, 4.319, 0.0], [-4.319, 4.319, 0.0], [-0.003, 4.349, 43.015]], "species": ["Sn", "Sn", "Sn", "Sn", "Sn", "Sn", "Sn", "Sn", "As", "As", "In", "In", "As", "As", "In", "In", "As", "As", "In", "In", "As", "As", "In", "In", "As", "As", "In", "In", "As", "As", "In", "In", "As", "As", "In", "In", "As", "As", "In", "In", "As", "As", "Sn", "Sn", "Sn", "Sn", "Sn", "Sn", "Sn", "Sn", "Sn", "Sn", "Sn", "Sn"], "cartesian_positions_angstrom": [[0.051, 2.138, -19.587], [0.003, 6.435, -19.588], [2.198, 4.328, -19.084], [-2.145, 4.253, -19.079], [2.164, 3.591, -16.278], [-2.162, 5.013, -16.278], [0.002, 4.306, -14.625], [-0.001, 8.623, -14.62], [0.09, 6.464, -13.007], [-0.089, 2.147, -13.01], [2.158, 2.15, -11.522], [2.16, 6.468, -11.351], [-2.159, 4.351, -9.945], [2.16, 4.267, -9.944], [-0.0, 4.314, -8.385], [4.318, 4.314, -8.385], [-0.003, 2.154, -6.888], [0.005, 6.473, -6.888], [-2.16, 2.16, -5.344], [2.16, 2.16, -5.344], [-2.16, 4.319, -3.818], [2.16, 4.319, -3.818], [4.319, 4.319, -2.29], [0.0, 4.319, -2.29], [0.0, 2.16, -0.764], [0.0, 6.478, -0.764], [-2.16, 2.16, 0.764], [2.16, 2.16, 0.764], [-2.16, 4.319, 2.29], [2.16, 4.319, 2.29], [4.319, 4.319, 3.818], [0.0, 4.319, 3.818], [0.0, 2.16, 5.344], [0.0, 6.478, 5.344], [2.159, 6.483, 6.843], [-2.16, 6.484, 6.842], [-2.199, 4.324, 8.403], [2.202, 4.323, 8.405], [0.001, 4.327, 9.812], [0.002, 0.01, 9.982], [0.001, 6.398, 11.468], [-0.003, 2.256, 11.47], [-2.158, 6.488, 13.079], [2.158, 6.482, 13.089], [-2.861, 4.329, 14.739], [2.878, 4.319, 14.741], [-2.096, 4.337, 17.534], [2.138, 4.308, 17.541], [0.009, 2.135, 18.04], [0.034, 6.511, 18.041], [-3.183, 5.362, 20.733], [-1.035, 3.23, 20.731], [1.139, 5.369, 20.73], [-1.048, 7.54, 20.74]]}, "structure_relaxed_in_r2scan": {"lattice_angstrom": [[4.319, 4.319, 0.0], [-4.319, 4.319, 0.0], [0.006, 4.343, 42.7]], "species": ["Sn", "Sn", "Sn", "Sn", "Sn", "Sn", "Sn", "Sn", "As", "As", "In", "In", "As", "As", "In", "In", "As", "As", "In", "In", "As", "As", "In", "In", "As", "As", "In", "In", "As", "As", "In", "In", "As", "As", "In", "In", "As", "As", "In", "In", "As", "As", "Sn", "Sn", "Sn", "Sn", "Sn", "Sn", "Sn", "Sn", "Sn", "Sn", "Sn", "Sn"], "cartesian_positions_angstrom": [[0.043, 2.156, -19.432], [0.008, 6.414, -19.435], [2.204, 4.328, -19.138], [-2.148, 4.235, -19.136], [2.17, 3.576, -16.336], [-2.167, 5.02, -16.34], [0.002, 4.3, -14.653], [0.002, 8.619, -14.632], [0.084, 6.454, -12.996], [-0.078, 2.147, -12.996], [2.162, 2.146, -11.551], [2.162, 6.465, -11.38], [-2.159, 4.344, -9.932], [2.162, 4.268, -9.932], [0.001, 4.312, -8.405], [4.32, 4.312, -8.403], [-0.004, 2.154, -6.872], [0.005, 6.472, -6.872], [-2.16, 2.16, -5.344], [2.16, 2.16, -5.344], [-2.16, 4.319, -3.818], [2.16, 4.319, -3.818], [4.319, 4.319, -2.29], [0.0, 4.319, -2.29], [0.0, 2.16, -0.764], [0.0, 6.478, -0.764], [-2.16, 2.16, 0.764], [2.16, 2.16, 0.764], [-2.16, 4.319, 2.29], [2.16, 4.319, 2.29], [4.319, 4.319, 3.818], [0.0, 4.319, 3.818], [0.0, 2.16, 5.344], [0.0, 6.478, 5.344], [2.16, 6.48, 6.877], [-2.16, 6.481, 6.876], [-2.195, 4.322, 8.405], [2.198, 4.32, 8.405], [0.001, 4.323, 9.857], [0.002, 0.005, 10.024], [0.008, 6.403, 11.472], [-0.003, 2.243, 11.473], [-2.156, 6.484, 13.114], [2.161, 6.482, 13.131], [-2.872, 4.332, 14.828], [2.887, 4.316, 14.825], [-2.087, 4.332, 17.632], [2.144, 4.296, 17.638], [-0.001, 2.136, 17.951], [0.059, 6.492, 17.951], [-3.199, 5.388, 20.576], [-1.043, 3.237, 20.65], [1.117, 5.384, 20.656], [-1.052, 7.545, 20.575]]}}], "notes_on_the_results": {"notes": ["in cell 1 the two interfaces together are rich in the semiconductor's anions, as the search could choose among a face's endings and add atoms; a real contact with fewer to draw on could have another barrier", "at electron barriers under 0.11 eV the Fermi level is inside r²SCAN's own conduction band, whose electrons may hold the barrier up", "the search could add or remove atoms at the chemical potentials given, as if from a reservoir, and the interface energy includes what that gained; had the two crystals been their only source, with pure elements left over, the same cells would give 0.34 J/m², or less if those elements reacted in turn"]}, "run_times": ["structure search with the learned potential PET-MAD (54 atoms): 209 s on 16 vCPUs (Intel Xeon).", "r²SCAN relaxation in our DFT code (54 atoms): 44 s on 16 vCPUs (AMD EPYC).", "r²SCAN single point in our DFT code (54 atoms): 101 s on 16 vCPUs (AMD EPYC)."]}